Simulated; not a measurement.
{"series": "The residual resistivity of NiSi (MnP type) with vacancies on sites of Ni", "what_changes": "their number", "about": "These values are gathered from the members' own records, and the series may have further members that aren't given here. A pair of members is compared in the methods that have both. The methods disagree on it if two put it in opposite orders, each by more than any stated margin, and it's otherwise too close to tell if one is within that margin. Signs are counted likewise. A percentage is null where the mean size is within the margin. Agreement between methods doesn't show that they're right.", "quantities": [{"quantity": "the residual resistivity, in µΩ·cm", "methods_and_checks": ["The Kubo–Greenwood formula on plane-wave DFT in VASP, with our own extrapolation from an added scattering rate η to none, in three random supercells of about 200 sites, with their atoms at rest after relaxations by a learned potential and then PBEsol. The cells' scatter leaves a value unsure by several per cent or more, in all the methods alike, so close members' order is unsure. We didn't calculate whether a crystal would hold so much disorder. We compared about 680 of our results with about 3 defects for each 100 sites, in PBEsol, with the dilute limit by another method and program, which they needn't match exactly. In hosts with ample carriers, about 530 defects with no spin gave a median of 0.99 times that limit, with four fifths between 0.78 and 1.22 times, and all between 0.3 and 2.5. Another 70 weak scatterers, whose limit is under 5 µΩ·cm, gave 0.8 to 2.3 times, and 34 that were run with spin 0.2 to 1.9. In semimetals and other hosts with few carriers, 46 gave 0.1 to 3.3 times. That leaves out the cases that we call unresolved and ten whose guests lay in another place, and no larger amount was compared. The functionals share these errors, so their spread is no bound on them. This method narrowly passed its lab check on crystals. r²SCAN (or PBEsol, for three with moments) was off by a factor of 1.32 on average, where our limit for passing is 1.35, against the measured residual resistivities of 21 crystals with 2 to 26% of vacancies or solutes. It gave 0.6 to 1.3 times the measured value, but 3.5 times for one nitride whose perfect crystal is unstable. It put in the right order all ten pairs that differ only in amount, and whose measured values differ by over 20%. None had interstitials or exchanged atoms, and none was of NiAl, TiN, Ru, Mo, Rh or Ir."], "members": [{"member": "3.1 for each 100 of all its sites, which is 6% of its Ni sites", "r²SCAN": 31.0, "PBEsol": 30.2, "LDA": 30.1}, {"member": "6.2 for each 100 of all its sites, which is 12% of its Ni sites", "note": "A cell changed its shape by 5%, which a film's surroundings might not allow.", "r²SCAN": 59.7, "PBEsol": 57.1, "LDA": 56.5}, {"member": "12.0 for each 100 of all its sites, which is 24% of its Ni sites", "note": "A cell changed its shape by 6%, which a film's surroundings might not allow.", "r²SCAN": 98.7, "PBEsol": 94.3, "LDA": 93.6}], "agreement": {"margin": 2.0, "all methods": {"on_each_member's_sign": {"agree": 3, "disagree": 0}, "on_each_pair's_order": {"agree": 3, "disagree": 0}}, "PBEsol against r²SCAN": {"on_each_member's_sign": {"agree": 3, "disagree": 0}, "on_each_pair's_order": {"agree": 3, "disagree": 0}, "mean_difference": -2.6, "mean_absolute_difference_as_percent_of_the_mean_size": 4.1, "mean_absolute_difference_in_changes_between_members_as_percent_of_their_mean_size": 5.3}, "LDA against r²SCAN": {"on_each_member's_sign": {"agree": 3, "disagree": 0}, "on_each_pair's_order": {"agree": 3, "disagree": 0}, "mean_difference": -3.07, "mean_absolute_difference_as_percent_of_the_mean_size": 4.9, "mean_absolute_difference_in_changes_between_members_as_percent_of_their_mean_size": 6.2}}}]}